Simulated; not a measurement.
{"formula": "ScFe4Al", "space_group": "F-43m", "property": "magnetocrystalline anisotropy and orbital moments", "method": {"name": "r²SCAN with spin–orbit coupling, by second variation with a local stand-in for r²SCAN's exchange–correlation kernel in the spins' response", "program": "dft", "known_error": "We haven't tested its orbital moments against measurements."}, "notes": ["Orbital moments are means over a site's atoms, within atomic spheres, in second variation, and positive where parallel to the atom's spin.", "The finest k-mesh has 512 points, with 57 empty bands and a smearing of 0.1 eV.", "The remaining notes are on the crystal's structure and ground state.", "r²SCAN puts the magnetic metals Cr, Fe and Co too low in energy beside many of their compounds, so one that has been made can seem unstable, most of all where that element is among its competing phases.", "r²SCAN can give a metal moments that are too large, or that the real one lacks, and can choose the wrong order."], "values": {"anisotropy_constant_MJ_per_m3": null, "spin_magnetisation_T": 1.21, "orbital_moments_μB": {"spins along a": {"Sc": -0.003, "Fe": 0.038}}}, "structure": {"cell": {"a": 6.909}, "sites": [["Sc", "4a", 0, 0, 0], ["Fe", "16e", 0.6251, 0.6251, 0.6251], ["Al", "4c", 0.25, 0.25, 0.25]], "relaxed_in": "r²SCAN", "starting_structure": "a calculated one from the Alexandria database"}, "ground_state": {"method": "r²SCAN", "program": "dft", "energy_above_hull_meV_per_atom": 68, "magnetic_order": "ferromagnetic"}, "notes_on_the_results": {"notes": ["Spin–orbit coupling is added to the collinear state by second variation. In r²SCAN the spin moments within atomic spheres are Sc −0.46, Fe 2.47, Al −0.17 μB.", "The crystal and its order are cubic, so to second order in the coupling no direction is favoured. The fourth-order constant that is left isn't calculated. In a metal it is usually some hundredths of a MJ/m³, but can be much more where an atom has a large orbital moment."]}, "run_times": {"this_property": ["r²SCAN single point with force-theorem magnetic anisotropy (6 atoms, 8×8×8 k-mesh, spin-polarised): 33 s on 4 vCPUs (AMD EPYC)."]}}